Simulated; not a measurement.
{"formula": "Li2GeO3", "space_group": "Cmc2_1", "property": "relaxed structure and ground state", "method": {"name": "revPBE+D3", "program": "dft", "in_general": "The crystal is relaxed with density functional theory in a plane-wave PAW code, using revPBE+D3, with spin. That is revPBE, a GGA functional, with the D3(BJ) correction for dispersion forces. DFT starts from a learned potential's guess (PET-MAD or PET-OMat) where that lies near the starting structure, and from the starting structure too where the guess goes far. A few collinear magnetic orders are tried wherever a moment survives, and the relaxation keeps the starting symmetry unless such an order lowers it. All this is at 0 K, for perfectly ordered crystals, without zero-point energy, spin–orbit coupling or a Hubbard U."}, "values": {"volume_Å3_per_atom": 10.54, "density_g_per_cm3": 3.53, "formation_energy_eV_per_atom": -1.994, "band_gap_eV": 3.81, "least_direct_gap_eV": 3.87, "magnetic_order": "none"}, "structure": {"cell": {"a": 9.556, "b": 5.435, "c": 4.868}, "sites": [["Li", "8b", 0.1748, 0.1594, 0], ["Ge", "4a", 0, 0.3193, 0.4914], ["O", "4a", 0, 0.3603, 0.8668], ["O", "8b", 0.1552, 0.1793, 0.3957]], "relaxed_in": "revPBE+D3", "starting_structure": "a measured one from the Crystallography Open Database", "before_relaxation": {"space_group": "Cmc2_1", "cell": {"a": 9.634, "b": 5.481, "c": 4.843}, "sites": [["Li", "8b", 0.1758, 0.156, 0], ["Ge", "4a", 0, 0.3218, 0.4847], ["O", "4a", 0, 0.3685, 0.855], ["O", "8b", 0.1522, 0.1827, 0.3933]]}}, "measured": ["Measured at an unlisted temperature: a = 9.634 Å, b = 5.481 Å and c = 4.843 Å (Zeitschrift für Kristallographie 154, 77, 1981; COD 8103600). The relaxed volume is 1.1% smaller. In the measured cell, the relaxed fractional coordinates put every atom within 0.06 Å of its measured place."], "notes_on_the_results": {"notes": ["Relaxed Li₂GeO₃: space group Cmc2_1, 12 atoms in the primitive cell, 10.54 Å³ per atom, 3.53 g/cm³", "Neighbours: Li has 4 O at 1.91 to 2.10 Å [LiO₄ tetrahedron, angles 102 to 117°]. Ge has 4 O (2 at 1.73 and 2 at 1.84 Å) [GeO₄ tetrahedron, angles 102 to 118°]. O1 has 2 Ge at 1.84 Å (116° apart) and 2 Li at 2.10 Å. O2 has 1 Ge at 1.73 Å and 3 Li (1 at 1.91, 1 at 1.92 and 1 at 1.94 Å). The shortest Li–Li distance is 2.99 Å, Li–Ge 3.04 Å and Ge–Ge 3.13 Å.", "Formation energy: −1.994 eV per atom, from bcc Li (space group Im-3m), Ge (space group Fd-3m) and O₂ molecules.", "Magnetism: no moments survive from a start with parallel spins.", "Band gap (revPBE+D3): 3.81 eV, indirect, from a point near k = (0, 0, 0.48) to Γ. The least direct gap is 3.87 eV, at Γ. Here k is in the reciprocal axes of the conventional cell."]}, "run_times": {"this_calculation": ["revPBE+D3 single point, 2 runs (12 atoms): 11 s (300 k-points) and 21 s (96 k-points, spin-polarised) on 4 vCPUs (Intel Xeon).", "revPBE+D3 relaxation (12 atoms, 96 k-points, 6 steps): 54 s on 4 vCPUs (Intel Xeon).", "revPBE+D3 single point with band energies, 2 runs (12 atoms, 96 k-points): 7 s (bands at 17 k-points) and 17 s (bands at 101 k-points) on 4 vCPUs (Intel Xeon).", "s-dftd3, D3 dispersion energies at several volumes (12 atoms): 1 s on 4 vCPUs (AMD EPYC).", "Together these used 7.4 vCPU-minutes."]}}